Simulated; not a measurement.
{"formula": "C6H6NNaO3S", "space_group": "P2_1/c", "property": "effective masses", "method": {"name": "r²SCAN+rVV10 without spin–orbit coupling or phonons, as the bare bands' conductivity masses, averaged over each edge's carriers at 300 K", "program": "The DFT code and BoltzTraP2 26.3.1"}, "notes": ["The layers lie in the bc plane.", "A carrier's mass is the harmonic mean over directions.", "The distance to the next band is the least at one k-point, among the states within 0.1 eV of the edge.", "Values are capped at 50 mₑ. A heavier mass is only rough, and the interpolation's noise can make it far too light.", "Coordinates of k are in the reciprocal axes of the conventional cell.", "The remaining notes are on the crystal's structure and ground state.", "The gap in r²SCAN+rVV10 is typically 20 to 30% too narrow, by our tests."], "caution": "Some of these results are doubtful; see the notes after them.", "structure": {"cell": {"a": 13.812, "b": 4.894, "c": 11.263, "beta": 98.41}, "sites": [["Na", "4e", 0.054, 0.0163, 0.134], ["C", "4e", 0.2431, 0.4999, 0.8924], ["C", "4e", 0.2557, 0.1759, 0.2969], ["C", "4e", 0.3188, 0.6688, 0.9445], ["C", "4e", 0.3456, 0.1692, 0.2533], ["C", "4e", 0.4081, 0.6682, 0.9017], ["C", "4e", 0.4204, 0.5002, 0.8051], ["O", "4e", 0.0653, 0.6667, 0.8329], ["O", "4e", 0.0888, 0.242, 0.4555], ["O", "4e", 0.1391, 0.7015, 0.043], ["N", "4e", 0.1799, 0.1629, 0.7434], ["H", "4e", 0.1373, 0.0795, 0.7999], ["H", "4e", 0.1965, 0.0245, 0.6826], ["H", "4e", 0.3061, 0.6973, 0.5174], ["H", "4e", 0.3556, 0.1982, 0.6787], ["H", "4e", 0.4673, 0.7027, 0.443], ["H", "4e", 0.4896, 0.4985, 0.7703], ["S", "4e", 0.1257, 0.5327, 0.9353]], "relaxed_in": "r²SCAN+rVV10", "starting_structure": "a measured one from the Crystallography Open Database"}, "values": {"electron_mass_mₑ": 3.8, "electron_masses_by_direction_mₑ": {"along c": 1.6, "along b": 9.6, "normal to the bc plane": 24}, "electron_mass_within_layers_mₑ": 2.7, "electron_density_of_states_mass_mₑ": 4.2, "effective_density_of_conduction_states_at_300_K_per_cm3": 2.2e+20, "conduction_bottom_at": "zone-boundary point k = (0.5, 0, 0)", "distance_to_the_next_conduction_band_eV": 0.18, "hole_mass_mₑ": 6.3, "hole_masses_by_direction_mₑ": {"along b": 2.2, "at 15° from the normal to the bc plane": "over 50", "at 15° from c": "over 50"}, "hole_mass_within_layers_mₑ": 4.3, "hole_density_of_states_mass_mₑ": 10, "effective_density_of_valence_states_at_300_K_per_cm3": 8.4e+20, "valence_top_at": "zone-boundary point k = (0.5, 0.5, 0)", "distance_to_the_next_valence_band_eV": 0.0}, "ground_state": {"method": "r²SCAN+rVV10", "program": "dft", "energy_above_hull_meV_per_atom": 165, "magnetic_order": "none"}, "notes_on_the_results": {"notes": ["Holes, whose edge lies at the zone-boundary point k = (0.5, 0.5, 0): 2.18 mₑ along b, 75 at 15° from the normal to the bc plane and over 1200 at 15° from c, with a harmonic mean of 6.35. Within the layers the mass runs from 2.18 mₑ along b to 580 along c, with a harmonic mean of 4.35, or 4.18 with the heavier counted as 50. Their density-of-states mass, with all bands and valleys, is 10.4 mₑ. Two bands meet at the edge, to within 5 meV.", "The remaining notes are on the crystal's structure and ground state.", "Its volume ends 5% smaller than in the measured structure from which it began. The calculation leaves out thermal and zero-point expansion."], "on_the_method": {"known_error": "We have no test on bands as narrow as its electrons' and holes', whose masses depend strongly on the functional, and whose real carriers often hop as small polarons."}}, "run_times": {"this_property": ["r²SCAN+rVV10 single point with band energies, 7 runs (72 atoms, 12 k-points): from 11 s (bands at 2 k-points) to 2.9 min (bands at 320 k-points) on 16 vCPUs (AMD EPYC), summing to 11 min.", "BoltzTraP2, band interpolation and Boltzmann transport (72 atoms, 8 bands, 554 irreducible k-points): 7 s on 4 vCPUs (AMD EPYC).", "Together these used 2.9 vCPU-hours."]}}